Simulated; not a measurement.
{"formula": "LiCr2TiO6", "space_group": "P1", "property": "refractive index and optical absorption", "method": {"name": "r²SCAN+U by independent particles, moved to HSE06's gap, without excitons, local fields, phonons or spin–orbit coupling", "program": "dft", "known_error": "We have no test on magnets, and in our tests on 54 other crystals with direct gaps over 1.2 eV, it missed the refractive index measured below the gap by 3% on average."}, "notes": ["HSE06 can hold up moments and open a false gap in a compound that is really a metal, as many with one d electron or a mixed valence are.", "The onsets share the error of HSE06's gap. In our tests on 44 magnetic insulators of 3d metals, HSE06 missed the measured gap, mostly an edge of absorption, by 0.7 eV on average, and was usually too wide.", "Coordinates of k are in the reciprocal axes of the conventional cell.", "The remaining notes are on the crystal's structure and ground state.", "In our tests on oxides, the gap in r²SCAN with a U missed measured ones by 0.5 eV on average, and was about as often too wide as too narrow.", "r²SCAN+U can choose the wrong magnetic order, or give one to a crystal that really has none."], "caution": "Some of these results are doubtful; see the notes after them.", "values": {"refractive_index_at_long_wavelengths": 2.49, "electronic_permittivity": 6.24, "refractive_index_at_589_nm": 3.63, "refractive_index_at_589_nm_by_polarisation": {"nearly perpendicular to the bc plane": 2.56, "at 37° from c": 3.38, "at 39° from b": 4.94}, "birefringence_at_long_wavelengths": 0.475, "birefringence_at_589_nm": 2.373, "abbe_number": null, "onset_of_direct_absorption_at_1_per_μm_eV": 2.07, "onset_above_band_gap_eV": 0.18, "onset_of_direct_absorption_at_10_per_μm_eV": 2.11, "direct_absorption_at_589_nm_per_μm": 8.3, "efficiency_of_an_ideal_solar_cell_0.5_μm_thick_by_direct_absorption_percent": 18.7}, "structure": {"cell": {"a": 4.934, "b": 4.95, "c": 5.304, "alpha": 91.1, "beta": 116.58, "gamma": 119.17}, "sites": [["Li", "1a", 0, 0, 0], ["Cr", "1a", 0.5739, 0.7922, 0.3636], ["Cr", "1a", 0.582, 0.2943, 0.8733], ["Ti", "1a", 0.9925, 0.4886, 0.4841], ["O", "1a", 0.079, 0.1912, 0.6472], ["O", "1a", 0.0804, 0.4143, 0.1627], ["O", "1a", 0.4506, 0.8826, 0.6452], ["O", "1a", 0.4921, 0.0674, 0.1695], ["O", "1a", 0.7373, 0.6681, 0.1654], ["O", "1a", 0.7502, 0.5611, 0.6433]], "relaxed_in": "r²SCAN+U (U = 1 eV on Cr and 1.4 eV on Ti)", "starting_structure": "a calculated one from the Alexandria database"}, "ground_state": {"method": "r²SCAN+U", "program": "dft", "energy_above_hull_meV_per_atom": 68, "magnetic_order": "ferromagnetic", "kind_of_order_is_decided_in_this_method": false}, "notes_on_the_results": {"notes": ["Every transition is moved up by 1.47 eV, which makes the least direct gap 2.07 eV, as in HSE06. The band gap in HSE06 is 1.89 eV, and without phonons nothing is absorbed between the two.", "The transition across r²SCAN+U's least direct gap, at a point near k = (0.26, −0.57, 0.36), is weak: its Kane energy 2|p|²/m is 0.06 eV, as a mean over polarisations. No transition at that point up to 3.0 eV higher has a mean Kane energy of 1 eV. But absorption is strong just above that gap, so the transition across the least direct gap doesn't describe the edge.", "The polarisations' onsets lie close together: their spread, from where one reaches 1 per μm to where all do, is 0.01 eV.", "Up to 9 eV, the mean ε₂, smoothed by 0.1 eV, has peaks of 7.4 at 2.3 eV, 6.7 at 7.5 eV and 6.6 at 9.0 eV.", "Light of 589 nm lies above the direct gap, so the index there is the real part of a complex one, which we haven't tested and which can change fast with the wavelength. The mean index doesn't rise from 656 nm to 486, where it is 2.92 and 2.13, so it has no Abbe number.", "The mean indices, the absorption, its onsets and the efficiency are from n and k averaged over the three principal polarisations, whose permittivities are the eigenvalues of the complex tensor. The electronic permittivity is the mean of those eigenvalues in the static limit, and so needn't be the mean index squared. At 589 nm the three polarisations have indices of 2.57, 3.38 and 4.94, and coefficients 4πk/λ of 3.8, 5.2 and 16 per μm. Where the polarisations differ much, a real film or powder can be far from their mean, depending on its grains' size and orientation.", "Sunlight (AM1.5G) offers 17.2 mA/cm² above the band gap of 1.89 eV, of which a film 500 nm thick on a mirror, with no reflection at its front, absorbs 12.8 by direct transitions. With only the radiative loss of a perfect absorber with that gap, a film's efficiency would be 18.7%. That is as uncertain as the absorption near the edge.", "The shift exceeds the gap that it corrects, so the strength of the absorption near the edge is uncertain. Where that absorption is strong, the index is uncertain too, even at long wavelengths. In a magnet one shift for all transitions is crude, and those within an ion's own shell, which colour many such crystals, are missing.", "The remaining notes are on the crystal's structure and ground state.", "The magnetic order is undecided, since the lowest states are too close to rank with confidence.", "The gap depends on the order: in r²SCAN+U and on the same k-points, another state, with opposed spins and no net moment, has a gap that is 0.34 eV wider."]}, "run_times": {"this_property": ["HSE06 single point with band energies (10 atoms, 80 k-points, bands at 10 k-points, spin-polarised): 23 s on 16 vCPUs (AMD EPYC).", "r²SCAN+U single point with independent-particle optics (10 atoms, 448 k-points, 82 bands, k·p interpolation between the k-points, spin-polarised): 79 s on 16 vCPUs (Intel Xeon).", "r²SCAN+U single point with independent-particle optics (10 atoms, 448 k-points, 1 k-point for the optics, 28 empty bands, spin-polarised): 43 s on 16 vCPUs (AMD EPYC).", "Together these used 39 vCPU-minutes."]}}